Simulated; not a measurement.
{"formula": "Ni2RhPd", "space_group": "I4/mmm", "property": "magnetic ground state among collinear orders", "method": {"name": "r²SCAN", "program": "dft", "known_error": "On metals of V to Ni other than oxides and halides in our tests, it told rightly whether a magnet has a net moment or is an antiferromagnet in 82 of 96, made strong magnets' net moments 14% too large on average, and gave moments to 13 of 22 that have no magnetic order. Its competing phases and elements may have used any of our builds. Put on one zero, their energies agreed within 0.13 meV per atom in nine of ten, but about one magnetic run in fifty ended in another state."}, "notes": ["The moments are spins alone, and a site's is that within a sphere whose radius is about 0.4 of its atom's shortest bond.", "Moments that are too large can reverse the polarisation's sign, as they do in iron.", "In our tests r²SCAN made most magnetic metals' net moments too large, a few by over half. A weak moment can be several times too large, and even a large one may not be real."], "caution": "Some of these results are doubtful; see the notes after them.", "values": {"magnetic_order": "ferromagnetic", "kind_of_order_is_decided_in_this_method": true, "net_moment_μB_per_formula_unit": 3.07, "magnetisation_T": 0.71, "site_moments_μB": {"Ni": 0.99, "Rh": 0.94, "Pd": 0.35}, "spin_polarisation_at_fermi_level_percent": -64, "list_of_orders": [{"order": "parallel spins", "energy_meV_per_magnetic_atom": 0}, {"order": "spins opposed in all of the Ni–Ni pairs at 2.66 Å and all at 3.58 Å (no moment on Rh)", "energy_meV_per_magnetic_atom": 50}, {"order": "spins opposed in none of the Ni–Ni pairs at 2.66 Å and all at 3.58 Å (no moment on Rh)", "energy_meV_per_magnetic_atom": 60}]}, "structure": {"cell": {"a": 3.761, "c": 7.156}, "sites": [["Ni", "4d", 0, 0.5, 0.25], ["Rh", "2a", 0, 0, 0], ["Pd", "2b", 0, 0, 0.5]], "relaxed_in": "r²SCAN", "starting_structure": "a calculated one from the Alexandria database"}, "ground_state": {"method": "r²SCAN", "program": "dft", "energy_above_hull_meV_per_atom": 56}, "notes_on_the_results": {"notes": ["By their coarse meshes of k-points, the list's energies can be several meV off.", "The polarisation is averaged over about 0.1 eV, and is negative since it favours the minority spin.", "This is the lowest state found from 12 collinear starts. The list's distances and energies, per Ni or Rh atom, are from rougher runs with fewer k-points, on the structure relaxed from parallel spins. With the two compared states relaxed and with the full k-points, the best other state lies 49 meV per Ni or Rh atom higher. The list leaves out further states, from +68 up.", "The ground state leaves out spin–orbit coupling, which is strong on Rh, and can change or remove the moments, and with them the order and any gap."]}}